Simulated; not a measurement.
{"formula": "CrAu14Zn", "space_group": "Amm2", "property": "Bader charges", "method": {"name": "r²SCAN, with Bader's analysis of the density", "program": "our DFT code", "known_error": "In our tests on over 100 crystals, our DFT code's and VASP's mean charges of an element differed by 0.01 e in the median, and by about 0.3 e at most, in perchlorates, where our DFT code's match a calculation with all the electrons."}, "notes": ["Sites are numbered by element in the order of the structure's list, and are given only where an element's atoms differ by 0.05 e or more.", "A Bader charge is not an oxidation state: in a salt it's usually smaller, and in an alloy it also counts how the atoms share the space.", "Our own script averages the atoms' charges, and gives any maximum of the density on a bond between two like atoms of a non-metal or metalloid to those atoms.", "Electrons between the atoms, as in an electride, count as an atom's unless the density has a maximum there.", "The values leave out spin–orbit coupling.", "The remaining notes are on the crystal's structure and ground state.", "r²SCAN puts the magnetic metals Cr, Fe and Co too low in energy beside many of their compounds, so one that has been made can seem unstable, most of all where that element is among its competing phases.", "A non-collinear magnetic order, of which none was calculated, may be lower.", "r²SCAN can give a metal moments that are too large, or that the real one lacks, and can choose the wrong order."], "values": {"mean_charges_e": {"Cr": 0.97, "Au": -0.11, "Zn": 0.59}, "charges_of_unlike_sites_e": {"Au1": -0.03, "Au2": -0.04, "Au3": -0.03, "Au4": -0.08, "Au5": -0.28, "Au6": -0.02, "Au7": -0.17}, "mean_basin_volumes_Å3": {"Cr": 11.6, "Au": 18.0, "Zn": 12.2}}, "structure": {"cell": {"a": 9.499, "b": 5.866, "c": 9.908}, "sites": [["Cr", "2a", 0, 0, 0], ["Au", "2b", 0.5, 0, 0.1605], ["Au", "2b", 0.5, 0, 0.6606], ["Au", "4c", 0.2455, 0, 0.3309], ["Au", "4c", 0.2484, 0, 0.8315], ["Au", "4d", 0, 0.2498, 0.7521], ["Au", "4e", 0.5, 0.2487, 0.4121], ["Au", "8f", 0.24, 0.2487, 0.578], ["Zn", "2a", 0, 0, 0.5017]], "relaxed_in": "r²SCAN", "starting_structure": "a calculated one from the Alexandria database"}, "ground_state": {"method": "r²SCAN", "program": "our DFT code", "energy_above_hull_meV_per_atom": 30, "magnetic_order": "ferromagnetic"}, "run_times": {"this_property": ["Our DFT code, r²SCAN single point with Bader charges (16 atoms, 768 k-points, spin-polarised): 4.8 min on 16 vCPUs (AMD EPYC)."]}}